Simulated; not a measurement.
{"formula": "MgZnSnF6", "space_group": "P312", "property": "band gap under pressure", "method": {"name": "r²SCAN, from cells of slightly less and more volume with the shape and atoms relaxed, at 0 K", "program": "dft", "known_error": "In our tests of r²SCAN on nine mostly stiff crystals without moments, the gap's dE/d ln V was on average 1.0 eV from the measured one and its dE/dP 7 meV per GPa, though a soft crystal's error per GPa can be many times that."}, "notes": ["The slopes leave out spin–orbit coupling, which can change them.", "The remaining notes are on the crystal's structure and ground state.", "The gap of a halide in r²SCAN is typically 25 to 35% too narrow, by our tests."], "values": {"gap_slope_with_pressure_meV_per_GPa": -65.5, "gap_slope_with_log_volume_eV": 4.82, "least_direct_gap_slope_with_log_volume_eV": 4.21, "hydrostatic_bulk_modulus_GPa": 73.6}, "structure": {"cell": {"a": 5.294, "c": 5.104}, "sites": [["Mg", "1a", 0, 0, 0], ["Zn", "1c", "1/3", "2/3", 0], ["Sn", "1f", "2/3", "1/3", 0.5], ["F", "6l", 0.0284, 0.3273, 0.2137]], "relaxed_in": "r²SCAN", "starting_structure": "a calculated one from the Alexandria database"}, "ground_state": {"method": "r²SCAN", "program": "dft", "energy_above_hull_meV_per_atom": 58, "band_gap_eV": 4.05, "band_gap_with_spin_orbit_eV": 4.02, "magnetic_order": "none"}, "notes_on_the_results": {"notes": ["With 2% less and more volume (steps of 0.02 in ln V), and the shape and atoms relaxed, the pressure changes by +1.51 and −1.43 GPa, which is a bulk modulus of 73.6 GPa. Each 1% of volume changes a by 0.18% and c by 0.63%.", "The r²SCAN gap changes by −100 meV when squeezed and by +93 meV when stretched, so dE/d ln V is 4.82 eV and dE/dP is −65.5 meV per GPa.", "The least direct gap changes by −87 meV when squeezed and by +81 meV when stretched, so its dE/d ln V is 4.21 eV and its dE/dP is −57.2 meV per GPa."]}, "run_times": {"this_property": ["r²SCAN relaxation in a fixed cell, 7 runs (9 atoms, 392 k-points): from 7 s (1 step) to 11 s (3 steps) on 16 vCPUs (AMD EPYC), summing to 61 s.", "r²SCAN single point with band energies, 3 runs (9 atoms, bands at 40 k-points): from 10 s to 12 s (both of those: 81 k-points) on 4 vCPUs (AMD EPYC), summing to 34 s.", "Together these used 19 vCPU-minutes."]}}